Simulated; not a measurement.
{"formula": "C16H13ClO2", "space_group": "P1", "property": "orbital make-up of the electronic states", "method": {"name": "r²SCAN+rVV10, with Löwdin's projections of the states", "program": "our DFT code", "known_error": "In our tests on 61 crystals, our DFT code and VASP agreed within 0.05 eV on a centre and 1 point on a share nine times in ten, but another choice of orbitals often changes a share by 10 to 60% of itself, and typically moves a centre by 0.1 eV, or by 0.3 for an early metal's d and 0.7 for a metal's p."}, "notes": ["Our DFT code projects the states on free atoms' orbitals, made orthogonal by Löwdin's method, and our own script averages over energy, so counts and shares are approximate.", "A shell's centre is the mean energy of the middle 80% of its filled states, over all its element's atoms, and its marks are the means around their 10% and 90% points. Its count includes its share of the bonds, so a formally empty shell has one too.", "What a shell has below the lowest energy that is counted, as in the 2s bands of N, O and F, is left out, so its count can be short.", "Energies are from the valence-band top, and states are counted down to −12 eV. A shell may have gaps between its marks, so its centre is a mean and needn't be a level. Weight in a distant band can pull a mark far out, and the centre too.", "The shares of the highest filled and the lowest empty state are means over any states that are degenerate with them. Those within 0.3 eV can differ, since a flatter band nearby can outweigh that state.", "The rest of the states lies in shells that aren't named, such as most elements' outer s, or in no orbital, as between the atoms.", "The remaining notes are on the crystal's structure and ground state.", "In a crystal of molecules, the gap in r²SCAN+rVV10 was typically 35 to 45% narrower than by G₀W₀ in our tests."], "structure": {"cell": {"a": 6.402, "b": 9.369, "c": 11.992, "alpha": 68.28, "beta": 76.45, "gamma": 72.58}, "sites": [["C", "1a", 0, 0, 0], ["C", "1a", -0.0285, 0.8379, 0.5894], ["C", "1a", -0.0023, 0.8727, 0.4644], ["C", "1a", 0.0714, 0.5034, 0.3415], ["C", "1a", 0.1276, 0.8574, 0.6427], ["C", "1a", 0.159, 0.7342, -0.0046], ["C", "1a", 0.1924, 0.0443, 0.9345], ["C", "1a", 0.1806, 0.9266, 0.3914], ["C", "1a", 0.2096, 0.9651, 0.2543], ["C", "1a", 0.2545, 0.3886, 0.2971], ["C", "1a", 0.3111, 0.9113, 0.5702], ["C", "1a", 0.3376, 0.9451, 0.4453], ["C", "1a", 0.3517, 0.7766, 0.929], ["C", "1a", 0.3665, 0.9316, 0.9002], ["C", "1a", 0.4142, 0.8585, 0.2155], ["C", "1a", 0.4237, 0.4355, 0.2161], ["C", "1a", 0.4995, 0.3595, 0.9726], ["C", "1a", 0.4838, 0.3655, 0.5481], ["C", "1a", 0.4889, 0.5244, 0.5027], ["C", "1a", 0.5288, 0.4026, 0.8469], ["C", "1a", 0.5867, 0.9057, 0.1375], ["C", "1a", 0.6192, 0.3274, 0.1687], ["C", "1a", 0.6518, 0.3757, 0.0311], ["C", "1a", 0.6684, 0.2482, 0.5306], ["C", "1a", 0.6838, 0.5646, 0.4377], ["C", "1a", 0.7101, 0.4623, 0.7781], ["C", "1a", 0.7812, 0.7896, 0.1052], ["C", "1a", 0.8331, 0.4353, 0.9618], ["C", "1a", 0.8618, 0.4785, 0.8361], ["C", "1a", 0.8617, 0.2908, 0.4651], ["C", "1a", 0.8719, 0.4495, 0.4169], ["C", "1a", 0.9811, 0.8442, 0.0324], ["H", "1a", 0.0035, 0.1977, 0.4522], ["H", "1a", 0.0706, 0.9375, 0.2335], ["H", "1a", 0.1069, 0.8309, 0.7401], ["H", "1a", 0.1446, 0.6137, 0.0206], ["H", "1a", 0.0692, 0.1916, 0.2027], ["H", "1a", 0.2078, 0.1641, 0.9115], ["H", "1a", 0.2488, 0.2655, 0.3283], ["H", "1a", 0.3422, 0.6138, 0.5168], ["H", "1a", 0.3607, 0.31, 0.0266], ["H", "1a", 0.4325, 0.9272, 0.6116], ["H", "1a", 0.4178, 0.7336, 0.2567], ["H", "1a", 0.4114, 0.388, 0.802], ["H", "1a", 0.4287, 0.5594, 0.1827], ["H", "1a", 0.4806, 0.987, 0.3886], ["H", "1a", 0.4898, 0.6911, 0.901], ["H", "1a", 0.5801, 0.0307, 0.0958], ["H", "1a", 0.5963, 0.2064, 0.207], ["H", "1a", 0.6606, 0.1255, 0.567], ["H", "1a", 0.6921, 0.6874, 0.3997], ["H", "1a", 0.7335, 0.4948, 0.6801], ["H", "1a", 0.8148, 0.4347, 0.1945], ["H", "1a", 0.8661, 0.0894, 0.0258], ["H", "1a", 0.8289, 0.7955, 0.6456], ["H", "1a", 0.8785, 0.8549, 0.4228], ["H", "1a", 0.9523, 0.448, 0.0062], ["H", "1a", 1.0038, 0.5244, 0.7833], ["O", "1a", 0.0801, 0.6416, 0.3142], ["O", "1a", 0.2177, 0.1246, 0.1918], ["O", "1a", 0.7798, 0.6485, 0.1373], ["O", "1a", 0.8096, 0.3252, 0.2127], ["Cl", "1a", 0.24, 0.3127, 0.6273], ["Cl", "1a", 0.611, 0.9839, 0.8225]], "relaxed_in": "r²SCAN+rVV10", "starting_structure": "a measured one from the Crystallography Open Database"}, "values": {"filled_shells": {"C 2p": {"electrons_per_atom": 2.8, "centre_eV": -4.42, "lower_mark_eV": -9.0, "upper_mark_eV": -0.7}, "H 1s": {"electrons_per_atom": 0.7, "centre_eV": -5.46, "lower_mark_eV": -9.4, "upper_mark_eV": -2.7}, "O 2p": {"electrons_per_atom": 4.7, "centre_eV": -3.25, "lower_mark_eV": -7.4, "upper_mark_eV": -0.4}, "Cl 3p": {"electrons_per_atom": 5.1, "centre_eV": -3.0, "lower_mark_eV": -6.3, "upper_mark_eV": -1.2}}, "shares_within_0.3_eV_of_the_valence_band_top_percent": {"C 2p": 45, "O 2p": 42, "Cl 3p": 9, "H 1s": 1, "the rest": 3}, "shares_within_0.3_eV_of_the_conduction_band_bottom_percent": {"C 2p": 76, "O 2p": 17, "Cl 3p": 2, "H 1s": 1, "the rest": 4}, "shares_of_the_highest_filled_state_percent": {"C 2p": 55, "O 2p": 28, "Cl 3p": 13, "H 1s": 1, "the rest": 2}, "shares_of_the_lowest_empty_state_percent": {"C 2p": 75, "O 2p": 16, "Cl 3p": 3, "H 1s": 2, "the rest": 4}}, "ground_state": {"method": "r²SCAN+rVV10", "program": "our DFT code", "energy_above_hull_meV_per_atom": 220, "magnetic_order": "none"}, "notes_on_the_results": {"notes": ["The remaining notes are on the crystal's structure and ground state.", "Its volume ends 8% smaller than in the measured structure from which it began. The calculation leaves out thermal and zero-point expansion."]}, "run_times": {"this_property": ["Our DFT code, r²SCAN+rVV10 single point with density of states (64 atoms, 36 k-points, 315-point k-mesh for the density of states): 9.8 min on 16 vCPUs (Intel Xeon)."]}}